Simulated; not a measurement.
{"material": "amorphous Sn₆₈In₁₈W₈Zn₆ oxide", "nominal_atomic_percent": {"In": 6.14, "O": 65.87, "Sn": 23.21, "W": 2.73, "Zn": 2.05}, "how_its_cells_were_made": "The learned potential PET-MAD-S 1.6 cooled 6 melts of about 99 atoms (starting temperature 3200 to 3600 K) at 70 to 79 K/ps, with its pressure corrected to DFT's, to 45% of their starting temperature, and then to 300 K in a few ps. VASP, in r²SCAN+rVV10 without spin, then relaxed each glass's atoms and volume at 0 K. Springs kept the hot anions from pairing. So fast a quench leaves more disorder than a real glass has, and the composition may really crystallise or unmix.", "cells": 6, "density": {"method": "The volume that VASP's r²SCAN+rVV10 gave after the learned potential's quench.", "known_error": "It was 4% from the measured density (root mean square) in 45 oxide glasses and dense films.", "g_per_cm3": 6.66}, "thermal_conductivity": {"method": "Calculated by the harmonic theory of Allen and Feldman, in r²SCAN+rVV10 without spin, by our plane-wave PAW DFT code. That relaxed each cell's atoms again at its volume, to 0.003 eV/Å, and found its force constants by perturbation theory, at 500 eV and Γ. They were interpolated to 4×4×4 wavevectors, with the long-ranged forces of the Born charges. A mode's diffusivity sums its couplings to the others by the heat flux, and we gave that sum's delta function a Gaussian's standard deviation of 1.1 meV, which is four spacings of the lower half of the modes. The modes have Bose–Einstein statistics, and the structure is frozen at every temperature. Anharmonicity, the long free paths of sound waves, any electrons' heat and a film's interfaces are left out.", "known_error": "It usually reads low, and it failed its check on films. For about 55 bulk oxide glasses at room temperature, it gave a median 0.8 of the measured value, and 0.65 to 1.1 for eight in ten. About a quarter of those were measured as diffusivities, which we multiplied by our own heat capacities. For 19 oxide and nitride films the median was 0.8 too, but that range was 0.5 to 1.6, and it predicted the changes between one laboratory's films no better than assuming none. In–Zn and In–Ga–Zn oxides read 0.45 to 0.75, and no oxide of Hf or Zr could be checked. Other temperatures are nearly unchecked, and the cold values can be much lower still, as Si₃N₄'s was at 100 K.", "numerical_tests": "In tests on three to fourteen oxide cells each, other k-points, a higher cutoff or HSE06 moved the value at 300 K by under 2%. Twice the atoms moved Al₂O₃'s by 2%, and SiO₂'s by −1 ± 8%. VASP's force constants, with our own sum, agreed within 3% in two cells.", "cautions": ["Some of these results are doubtful; see the notes after them."], "at_300_k_w_per_m_k": 0.77, "its_standard_error_over_the_cells": 0.009, "by_cell_at_300_k_w_per_m_k": {"1": 0.741, "2": 0.789, "3": 0.76, "4": 0.781, "5": 0.798, "6": 0.749}, "thermal_diffusivity_at_300_k_mm2_per_s": 0.316, "by_temperature_w_per_m_k": {"100 K": 0.424, "150 K": 0.561, "200 K": 0.657, "250 K": 0.723, "300 K": 0.77, "400 K": 0.827, "500 K": 0.859, "600 K": 0.878}, "notes_on_the_results": {"cautions": ["In cell 3, some interpolated modes away from Γ are imaginary, and are left out."]}}, "minimum_thermal_conductivity": {"method": "Cahill and Pohl's formula, for comparison, with the speeds of sound from Voigt's averages of VASP's r²SCAN+rVV10 elastic constants. For those a learned potential proposed how the ions follow a strain.", "known_error": "For about 75 oxides and nitrides, the value at 300 K was a median 1.0 times the measured one, and 0.7 to 1.6 for eight in ten. Such cells' Young's moduli average about a fifth under the measured ones, so the speeds are probably a tenth low.", "longitudinal_and_transverse_speeds_km_per_s": [4.97, 2.54], "at_300_k_w_per_m_k": 0.92, "at_high_temperature_w_per_m_k": 1.0}, "thermodynamics": {"method": "Our harmonic sums over the same r²SCAN+rVV10 modes of our DFT code, at constant volume.", "known_error": "They weren't checked against measurements. They leave out anharmonicity, expansion, the glass transition and the configurational entropy.", "heat_capacity_j_per_g_k": {"100 K": 0.157, "150 K": 0.232, "200 K": 0.29, "250 K": 0.334, "300 K": 0.366, "400 K": 0.408, "500 K": 0.431, "600 K": 0.446}, "vibrational_entropy_at_300_k_j_per_k_and_mole_of_atoms": 20.4, "zero_point_energy_mev_per_atom": 67.9}, "vibrations": {"method": "Our sums over the same harmonic r²SCAN+rVV10 modes and Allen–Feldman diffusivities of our DFT code, with the cells pooled. A participation ratio is 1 where all atoms share a mode's energy equally.", "known_error": "They weren't checked against measurements. In four cells of various glasses, VASP's wavenumbers agreed within about 5 cm⁻¹ (root mean square). So small a cell describes the lowest band poorly, and overstates a localised mode's participation ratio.", "columns": ["per cent of the modes", "their mean diffusivity in mm²/s", "per cent of the conductivity at 300 K", "their mean participation ratio at Γ", "per cent of the infrared intensity at Γ, by the Born charges of every cell"], "by_wavenumber_per_cm": {"0 to 100": [9.8, 0.552, 22.4, 0.25, 1.3], "100 to 200": [19.8, 0.401, 31.9, 0.35, 6.2], "200 to 300": [17.1, 0.283, 18.1, 0.39, 15.3], "300 to 400": [12.3, 0.214, 8.8, 0.29, 16.1], "400 to 500": [12.0, 0.221, 7.6, 0.26, 19.5], "500 to 600": [11.0, 0.238, 6.4, 0.23, 19.2], "600 to 700": [9.1, 0.194, 3.5, 0.18, 10.8], "700 to 800": [5.9, 0.12, 1.2, 0.1, 6.5], "800 to 900": [2.0, 0.075, 0.2, 0.05, 4.2], "900 to 1000": [0.8, 0.007, 0.0, 0.03, 0.7], "1000 to 1100": [0.1, 0.002, 0.0, 0.01, 0.1]}}, "dielectric_response": {"method": "Perturbation theory in r²SCAN+rVV10 by our DFT code, on a shifted 2×2×2 mesh, with the ions' part from the harmonic modes at Γ. One soft mode can dominate that part in a cell, so these are medians over every cell.", "known_error": "These weren't themselves checked against measurements. In 356 oxide cells both constants were a median 2% above those of a method in VASP, whose static constant erred by about 25% against measured oxides. That one was 1.6 to 1.8 times too high for five of nine films with much La or Zr, and only 0.4 to 0.6 of the four highest measured constants, those of Nb₂O₅, SrTa₂O₆, LaLuO₃ and a bismuth borate.", "electronic_dielectric_constant": 4.34, "static_dielectric_constant": 16.4, "mean_born_charges_e": {"In": 3.45, "O": -2.1, "Sn": 4.16, "W": 5.9, "Zn": 2.24}}, "run_times": ["r²SCAN+rVV10 relaxation, perturbation theory with a field and Allen–Feldman sums in our DFT code, 6 runs (96 to 100 atoms): 483 to 748 s each on 16 vCPUs (AMD EPYC)."]}